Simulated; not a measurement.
{"formula": "Zn3Sn2O7", "space_group": "Cmc2_1", "property": "orbital make-up of the electronic states", "method": {"name": "r²SCAN, with Löwdin's projections of the states", "program": "our DFT code", "known_error": "In our tests on 61 crystals, our DFT code and VASP agreed within 0.05 eV on a centre and 1 point on a share nine times in ten, but another choice of orbitals often changes a share by 10 to 60% of itself, and typically moves a centre by 0.1 eV, or by 0.3 for an early metal's d and 0.7 for a metal's p."}, "notes": ["Our DFT code projects the states on free atoms' orbitals, made orthogonal by Löwdin's method, and our own script averages over energy, so counts and shares are approximate.", "A shell's centre is the mean energy of the middle 80% of its filled states, over all its element's atoms, and its marks are the means around their 10% and 90% points. Its count includes its share of the bonds, so a formally empty shell has one too.", "What a shell has below the lowest energy that is counted, as in the 2s bands of N, O and F, is left out, so its count can be short.", "In our tests against measurement (in arXiv:1505.05245 and arXiv:2007.11150), r²SCAN put the d states of Zn and Cd 1.6 to 3.2 eV too high.", "Energies are from the valence-band top, and states are counted down to −12 eV, or −17 for Zn 3d and Sn 5s. A shell may have gaps between its marks, so its centre is a mean and needn't be a level. Weight in a distant band can pull a mark far out, and the centre too.", "The shares of the highest filled and the lowest empty state are means over any states that are degenerate with them. Those within 0.3 eV can differ, since a flatter band nearby can outweigh that state.", "These states are calculated without spin–orbit coupling, which would split Sn 5p.", "The remaining notes are on the crystal's structure and ground state.", "The gap of an oxide of Zn, Cd, In or tetravalent Sn in r²SCAN is often half the real one."], "caution": "Some of these results are doubtful; see the notes after them.", "values": {"filled_shells": {"Zn 3d": {"electrons_per_atom": 9.9, "centre_eV": -4.3, "lower_mark_eV": -5.3, "upper_mark_eV": -2.2}, "Sn 5s": {"electrons_per_atom": 0.6, "centre_eV": -6.6, "lower_mark_eV": -7.6, "upper_mark_eV": -3.7}, "Sn 5p": {"electrons_per_atom": 0.9, "centre_eV": -4.11, "lower_mark_eV": -5.9, "upper_mark_eV": -1.9}, "O 2p": {"electrons_per_atom": 5.2, "centre_eV": -2.49, "lower_mark_eV": -5.6, "upper_mark_eV": -0.4}}, "shares_within_0.3_eV_of_the_valence_band_top_percent": {"O 2p": 86, "Zn 3d": 12, "the rest": 2}, "shares_within_0.3_eV_of_the_conduction_band_bottom_percent": {"Sn 5s": 26, "O 2p": 10, "Sn 5p": 1, "the rest": 63}, "shares_of_the_highest_filled_state_percent": {"O 2p": 86, "Zn 3d": 13, "the rest": 2}, "shares_of_the_lowest_empty_state_percent": {"Sn 5s": 27, "O 2p": 4, "the rest": 68}}, "structure": {"cell": {"a": 18.785, "b": 5.327, "c": 5.312}, "sites": [["Zn", "4a", 0, 0.2465, 0], ["Zn", "8b", 0.2045, 0.2764, 0.0667], ["Sn", "8b", 0.1038, 0.2473, 0.5294], ["O", "4a", 0, 0.1204, 0.6242], ["O", "8b", 0.0745, 0.4185, 0.2014], ["O", "8b", 0.1358, 0.0826, 0.8558], ["O", "8b", 0.2056, 0.3692, 0.4386]], "relaxed_in": "r²SCAN", "starting_structure": "a calculated one from the Alexandria database"}, "ground_state": {"method": "r²SCAN", "program": "our DFT code", "energy_above_hull_meV_per_atom": 55, "magnetic_order": "none"}, "notes_on_the_results": {"notes": ["The rest of the states lies in shells that aren't named, such as most elements' outer s, or in no orbital, as between the atoms. At the conduction-band bottom it is so large that the named shells are a poor description. Most metals' empty p shells aren't projected on, so their neighbours' counts and shares take in part of that weight."]}, "run_times": {"this_property": ["Our DFT code, r²SCAN single point with density of states (24 atoms, 5×5×5 k-mesh, 11×11×11 k-mesh for the density of states): 90 s on 16 vCPUs (AMD EPYC)."]}}